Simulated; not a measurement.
{"material": "amorphous Ge₂₆Se₅₂Te₂₂", "nominal_atomic_percent": {"Ge": 26.0, "Se": 52.0, "Te": 22.0}, "how_its_cells_were_made": "A learned potential (a NEP) cooled 6 melts of about 100 atoms (starting temperature 1200 K) at 0.7 K/ps, under 0.3 GPa, and another, PET-MAD, annealed them. VASP, in r²SCAN+rVV10 without spin, then relaxed each glass's atoms and volume at 0 K. The melts were cooled under a load, which was chosen to bring six trial glasses near their measured densities. So fast a quench leaves more disorder than a real glass has, and the composition may really crystallise or unmix.", "cell": "Number 5 of 6. One cell's values scatter about the glass's.", "atoms_in_the_cell": {"Ge": 26, "Se": 52, "Te": 22}, "structure": {"method": "A learned potential's quench, last relaxed in r²SCAN+rVV10 by our DFT code.", "cubic_cell_side_angstrom": 14.848, "positions_angstrom": {"Ge": [[8.22, 3.06, 5.79], [1.06, 5.46, 7.39], [7.01, 4.44, 13.15], [14.1, 8.11, 3.69], [2.36, 12.4, 8.85], [13.36, 10.98, 4.32], [8.62, 0.9, 13.63], [14.15, 6.26, 9.63], [2.41, 13.01, 1.1], [13.38, 14.44, 5.71], [13.51, 3.68, 13.15], [10.32, 0.88, 6.91], [11.55, 1.0, 14.29], [13.11, 6.7, 13.1], [5.33, 12.6, 2.94], [3.82, 9.39, 10.53], [6.83, 10.81, 5.6], [1.6, 3.85, 4.77], [7.66, 6.68, 0.96], [5.67, 7.83, 13.13], [14.62, 10.44, 0.97], [4.52, 9.91, 7.22], [8.59, 11.31, 2.68], [9.9, 12.91, 0.43], [6.48, 1.77, 8.31], [1.0, 0.48, 3.93]], "Se": [[1.49, 5.28, 9.73], [1.13, 0.1, 1.58], [7.8, 5.14, 4.86], [13.58, 7.98, 11.16], [2.89, 5.56, 5.88], [1.28, 11.6, 14.39], [3.34, 8.31, 8.47], [12.06, 13.55, 14.52], [9.11, 13.63, 2.57], [10.04, 1.91, 4.76], [2.35, 8.47, 12.15], [0.26, 11.28, 8.79], [0.19, 5.41, 13.68], [12.04, 12.48, 5.6], [4.94, 5.54, 13.12], [11.98, 9.2, 3.66], [3.06, 11.84, 3.04], [6.7, 10.59, 7.96], [0.59, 8.37, 1.69], [14.01, 12.2, 2.43], [6.09, 8.85, 11.01], [9.24, 13.6, 7.09], [14.42, 7.34, 7.55], [3.82, 11.79, 10.63], [6.42, 10.8, 1.85], [4.26, 13.69, 14.6], [2.83, 1.8, 4.65], [7.8, 8.26, 14.05], [3.15, 11.76, 6.73], [14.84, 3.52, 6.52], [0.76, 13.66, 5.66], [8.3, 4.52, 0.29], [0.3, 9.71, 5.2], [13.58, 1.26, 4.0], [6.19, 14.4, 9.14], [5.13, 3.3, 9.54], [14.17, 2.77, 11.08], [12.57, 0.72, 7.67], [10.48, 1.52, 12.22], [10.03, 10.6, 0.94], [8.97, 10.27, 4.79], [13.71, 5.91, 4.17], [12.05, 8.08, 14.69], [5.12, 9.25, 5.03], [11.5, 4.96, 13.07], [9.42, 7.45, 2.38], [13.45, 2.18, 0.13], [6.29, 13.07, 5.03], [6.12, 1.98, 5.95], [9.68, 1.52, 0.83], [12.98, 10.13, 14.1], [8.27, 13.39, 13.58]], "Te": [[8.67, 13.87, 9.53], [6.52, 5.41, 9.24], [5.42, 0.01, 1.68], [9.01, 2.72, 8.37], [9.69, 8.04, 9.4], [4.94, 4.14, 2.61], [10.12, 5.41, 3.66], [3.74, 9.22, 14.14], [2.3, 0.17, 8.76], [14.2, 11.71, 11.13], [1.31, 0.19, 12.94], [5.39, 6.81, 2.21], [12.24, 4.49, 9.3], [6.33, 1.91, 13.06], [2.97, 3.39, 0.91], [11.45, 11.85, 10.47], [11.08, 10.21, 8.34], [0.79, 4.6, 2.41], [3.48, 0.52, 11.15], [10.76, 6.2, 7.68], [8.53, 5.08, 11.12], [14.06, 0.09, 11.27]]}}, "density": {"method": "The volume that VASP's r²SCAN+rVV10 gave after the learned potential's quench.", "known_error": "It was about 4% under the measured density in 32 chalcogenide glasses and films.", "g_per_cm3": 4.46}, "thermal_conductivity": {"method": "Calculated by the harmonic theory of Allen and Feldman, in r²SCAN+rVV10 without spin, by our plane-wave PAW DFT code. That relaxed the cell's atoms again at its volume, to 0.003 eV/Å, and found its force constants by perturbation theory, at 300 eV and Γ. They were interpolated to 4×4×4 wavevectors, with the long-ranged forces of the Born charges. A mode's diffusivity sums its couplings to the others by the heat flux, and we gave that sum's delta function a Gaussian's standard deviation of 0.36 meV, which is four spacings of the lower half of the modes. The modes have Bose–Einstein statistics, and the structure is frozen at every temperature. Anharmonicity, the long free paths of sound waves, any electrons' heat and a film's interfaces are left out.", "known_error": "It usually reads low, and it failed its check on changes. For about 35 chalcogenide glasses and films at room temperature, it gave a median of about 0.75 of the measured value, and 0.6 to 1.15 for eight in ten. Most bulk selenides read about 0.7, as did Ge₂Sb₂Te₅, the best-measured film, while one laboratory's films and two Te-rich glasses mostly read high. It followed the changes among bulk Ge–Ga–Se glasses, but among like tellurides it did worse than assuming none. Other temperatures are unchecked, and many such glasses soften or crystallise below 600 K.", "at_300_k_w_per_m_k": 0.12, "along_x_y_and_z_at_300_k_w_per_m_k": [0.103, 0.14, 0.116], "by_temperature_w_per_m_k": {"100 K": 0.108, "150 K": 0.114, "200 K": 0.117, "250 K": 0.119, "300 K": 0.12, "400 K": 0.121, "500 K": 0.121, "600 K": 0.121}}, "dielectric_response": {"method": "Perturbation theory in r²SCAN+rVV10 by our DFT code, on one shifted k-point, with the ions' part from the harmonic modes at Γ. One soft mode can dominate that part in a cell.", "known_error": "These weren't checked against measurements, and defect levels in a quenched cell's gap can inflate them. In 99 chalcogenide cells the electronic constant was a median 6% above that of a method in VASP, and the static one 9%. In this cell, the program warned that the k-points may be too few for this response.", "electronic_dielectric_constant": 7.38, "static_dielectric_constant": 11.0, "mean_born_charges_e": {"Ge": 2.35, "Se": -1.22, "Te": 0.1}}, "run_times": ["r²SCAN+rVV10 relaxation, perturbation theory with a field and Allen–Feldman sums in our DFT code (100 atoms): 2,558 s on 16 vCPUs (AMD EPYC)."]}